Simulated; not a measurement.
{"formula": "AgIrO3", "space_group": "P-1", "property": "relaxed structure and formation energy", "method": {"name": "r²SCAN", "program": "Our DFT code, and our DFT code for spin–orbit coupling, in r²SCAN's locally collinear form", "known_error": "On oxides and halides in our tests, it missed measured formation enthalpies by 0.07 eV per atom and volumes by 1% on average. Its competing phases and elements may have used any of our builds. Put on one zero, their energies agreed within 0.13 meV per atom in nine of ten, but about one magnetic run in fifty ended in another state."}, "notes": ["A learned potential took the relaxation's first steps, and DFT finished it. No distortion of lower symmetry was looked for, except any that an order of spins or orbitals brings, so the crystal may be unstable against one.", "The hull is built from a list of measured and predicted phases of these elements, in the same method. Most of those were relaxed by a learned potential and then loosely by DFT, which in a few left the potential's cell as it was.", "In our tests the cohesive energies of 22 transition metals missed by 0.4 eV per atom on average, and a compound carries its elements' errors in proportion.", "A label such as O1 counts that element's sites, in the structure's order.", "The formation energy is relative to fcc Ag, fcc Ir and O₂ molecules.", "Our list of phases has no other structure of this formula, so none was compared.", "Without a U, r²SCAN can turn an insulating oxide or halide with moments into a metal.", "The magnetic orders were compared without spin–orbit coupling, which is strong on Ir, and can change which is lowest.", "r²SCAN can give a metal moments that are too large, or that the real one lacks, and can choose the wrong order."], "caution": "Some of these results are doubtful; see the notes after them.", "structure": {"cell": {"a": 5.251, "b": 5.307, "c": 6.027, "alpha": 100.2, "beta": 105.23, "gamma": 119.14}, "sites": [["Ag", "2i", 0.2271, 0.1896, 0.3983], ["Ir", "2i", 0.3321, 0.6701, 0.9979], ["O", "2i", 0.1004, 0.458, 0.1876], ["O", "2i", 0.2759, 0.288, 0.8011], ["O", "2i", 0.4846, 0.0902, 0.1971]], "relaxed_in": "r²SCAN", "before_relaxation": {"source": "a calculated one from the Open Quantum Materials Database", "space_group": "R-3", "cell": {"a": 5.391, "c": 14.934}, "sites": [["Ag", "6c", 0, 0, 0.1272], ["Ir", "6c", 0, 0, 0.3368], ["O", "18f", 0.0076, 0.3879, 0.9286]]}}, "values": {"formation_energy_eV_per_atom": -0.58, "energy_above_hull_meV_per_atom": 57, "cohesive_energy_eV_per_atom": 4.28, "band_gap_eV": 0.0, "states_at_fermi_level_per_eV_per_atom": 0.25, "unenhanced_sommerfeld_coefficient_mJ_per_K2_per_mol_of_atoms": 0.59, "density_g_per_cm3": 8.76, "volume_Å3_per_atom": 13.2, "magnetic_order": "antiferromagnetic", "kind_of_order_is_decided_in_this_method": true, "net_moment_μB_per_formula_unit": 0.0, "formation_energy_with_spin_orbit_eV_per_atom": -0.607, "band_gap_with_spin_orbit_eV": 0.0, "states_at_fermi_level_with_spin_orbit_per_eV_per_atom": 0.3, "dimensions_of_bonding": 3, "is_polar": false, "nearest_neighbours_Å": {"Ir–O": 1.94, "Ag–O": 2.21}, "neighbours": {"Ag": "4 O at 2.21 to 2.36 Å and 2 Ag at 2.85 and 3.00 Å [AgO₄, with angles of 97 to 135°]", "Ir": "6 O at 1.94 to 2.00 Å [IrO₆ octahedron, angles 77 to 96°]", "O1": "2 Ir at 1.94 and 1.98 Å (103° apart) and 1 Ag at 2.28 Å", "O2": "2 Ir at 1.98 and 2.00 Å (102° apart) and 2 Ag at 2.31 and 2.36 Å", "O3": "2 Ir at 1.96 and 1.97 Å (102° apart) and 1 Ag at 2.21 Å"}, "shortest_distances_of_other_pairs_Å": {"Ir–Ir": 3.05, "Ag–Ir": 3.48}, "lowest_mixture_of_other_formulas": [{"formula": "Ag2Ir2O7", "space_group": "Fd-3m", "share_of_atoms": 0.55, "formation_energy_eV_per_atom": -0.6, "structure_is_from": "Alexandria"}, {"formula": "IrO2", "space_group": "P4_2/mnm", "share_of_atoms": 0.3, "formation_energy_eV_per_atom": -0.949, "structure_is_from": "the Materials Project"}, {"formula": "Ag2O", "space_group": "Pn-3m", "share_of_atoms": 0.15, "formation_energy_eV_per_atom": -0.148, "structure_is_from": "the Materials Project"}], "energy_above_that_mixture_meV_per_atom": 57}, "notes_on_the_results": {"notes": ["The values with spin–orbit coupling rest on a further run, with no atom moved and the spins started along c. All the others leave it out. In our tests on six compounds, our DFT code and VASP differed by 0.01 eV per atom on average in the coupling's effect on the formation energy. The states vary steeply with energy near the Fermi level, so their average can be far from the density at that level itself.", "The states at the Fermi level are averaged over about 0.1 eV. Its bands overlap so little that this average may be what gives it most of them, so they and the Sommerfeld coefficient are only rough.", "The crystal's relaxation began in space group R-3 with 10 atoms in the primitive cell, and didn't keep that symmetry.", "Through its 4 O, Ag shares an edge with 1 Ag, and corners with 8 Ir. Through its 6 O, Ir shares edges with 3 Ir, and corners with 8 Ag.", "It has no gap, as the valence and conduction bands overlap, by at least 0.05 eV.", "With spin–orbit coupling it has no gap, as the valence and conduction bands overlap by at least 0.05 eV. Without it there is none, as they overlap by at least 0.05 eV. The two overlaps come from different k-points, so a change in them needn't all be the coupling's.", "Spin–orbit coupling takes its largest spin moment from 0.58 to 0.36 μB.", "The run with the coupling was started afresh, and also from larger moments. The starts ended within 0.1 meV per atom of each other, and the first is given. The spins' common axis was held where it started, and another may be lower in energy.", "With spin–orbit coupling, Ir's spin density can point many ways within each atom, and r²SCAN has no unique form for that. The run with it takes the locally collinear form, which follows the spin's direction at each point. The gap and Ir's spin can depend strongly on that choice, and on the code. The projected form, which is our DFT code's default and takes only the spin along one axis, tends to give narrower gaps, and the multicollinear form wider ones. None is known to be the most accurate. We haven't tested this form's energies or densities of states against another code."]}, "run_times": {"relaxation_and_ground_state": ["The learned potential PET-MAD, first guess at the structure, which DFT may not use (10 atoms): 11 s on 4 vCPUs (AMD EPYC).", "Our DFT code, r²SCAN single point, 14 runs (10 atoms): from 8 s to 33 s (both of those: 6×6×6 k-mesh, spin-polarised, light settings) on 4 vCPUs (AMD EPYC), summing to 3.5 min.", "Our DFT code, r²SCAN single point, 25 runs (spin-polarised): from 6 s (20 atoms, 128 k-points, light settings) to 81 s (40 atoms, 64 k-points, light settings) on 16 vCPUs, summing to 8.5 min.", "Our DFT code, r²SCAN relaxation, 9 runs: from 11 s (10 atoms, 7×7×7 k-mesh, 6 steps) to 84 s (20 atoms, 144 k-points, spin-polarised, 12 steps) on 16 vCPUs (AMD EPYC), summing to 5.0 min.", "Our DFT code, r²SCAN single point, 2 runs (10 atoms, 245 k-points, spin-polarised, light settings): 53 to 67 s each on 4 vCPUs (AMD EPYC).", "Our DFT code, r²SCAN single point, 2 runs (10 atoms, 196 k-points, spin-polarised, light settings): 88 s to 2.7 min each on 16 vCPUs (AMD EPYC).", "Our DFT code, r²SCAN single point with band energies, 3 runs (20 atoms, 400 k-points, spin-polarised): from 33 s (bands at 68 k-points) to 84 s (bands at 478 k-points) on 16 vCPUs (AMD EPYC), summing to 2.7 min.", "Our DFT code, r²SCAN single point with band energies (20 atoms, 72 k-points, bands at 16 k-points, with the density of states on a finer mesh, spin-polarised): 1.9 min on 16 vCPUs (Intel Xeon).", "Our DFT code, r²SCAN+SOC single point with band energies, 2 runs (20 atoms, 72 k-points, bands at 16 k-points, with a search for the band edges over many further k-points, with the density of states on a finer mesh): 4.2 to 15 min each on 16 vCPUs (Intel Xeon).", "Together these used 11 vCPU-hours."]}}